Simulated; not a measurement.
{"formula": "SiO2", "space_group": "P2_1/c", "property": "band gap under pressure", "method": {"name": "r²SCAN, from cells of slightly less and more volume with the shape and atoms relaxed, at 0 K", "program": "dft", "known_error": "In our tests of r²SCAN on nine mostly stiff crystals without moments, the gap's dE/d ln V was on average 1.0 eV from the measured one and its dE/dP 7 meV per GPa, though a soft crystal's error per GPa can be many times that."}, "notes": ["The remaining notes are on the crystal's structure and ground state.", "The gap in r²SCAN is typically 20 to 30% too narrow, by our tests."], "caution": "Some of these results are doubtful; see the notes after them.", "structure": {"cell": {"a": 8.524, "b": 4.939, "c": 9.796, "beta": 124.09}, "sites": [["Si", "4e", 0.1241, 0.107, 0.2876], ["Si", "4e", 0.374, 0.2414, 0.6628], ["O", "4e", 0.057, 0.7041, 0.768], ["O", "4e", 0.1988, 0.1602, 0.1708], ["O", "4e", 0.2959, 0.164, 0.4754], ["O", "4e", 0.4723, 0.5197, 0.2796]], "relaxed_in": "r²SCAN", "starting_structure": "a calculated one from the Materials Project"}, "values": {"gap_slope_with_pressure_meV_per_GPa": null, "gap_slope_with_log_volume_eV": null, "least_direct_gap_slope_with_log_volume_eV": null, "hydrostatic_bulk_modulus_GPa": null}, "ground_state": {"method": "r²SCAN", "program": "dft", "energy_above_hull_meV_per_atom": 8, "band_gap_eV": 6.33, "magnetic_order": "none"}, "notes_on_the_results": {"notes": ["Under pressure the cell's shape doesn't follow smoothly, so the numbers that follow may be far off, and don't count as results. With 2% less and more volume (steps of 0.02 in ln V), and the shape and atoms relaxed, the pressure changes by +0.36 and +0.10 GPa, which is a bulk modulus of 6.5 GPa. Each 1% of volume changes a by −0.03%, b by 0.56% and c by 0.52%, and the angles too. The r²SCAN gap changes by +42 meV when squeezed and by +35 meV when stretched. Those make no single slope. The squeezed side alone gives a dE/d ln V of −2.08 eV and the stretched side 1.75, and neither counts as a result. The least direct gap changes by +42 meV when squeezed and by +35 meV when stretched. Those make no single slope. The squeezed side alone gives a dE/d ln V of −2.08 eV and the stretched side 1.75, and neither counts as a result.", "The remaining notes are on the crystal's structure and ground state.", "The crystal lies 8 meV per atom above another structure of this formula, a measured one (COD 9005017) in space group P3_221."]}, "run_times": {"this_property": ["r²SCAN relaxation in a fixed cell, 9 runs (24 atoms, 120 k-points): from 15 s (1 step) to 55 s (18 steps) on 16 vCPUs (AMD EPYC), summing to 5.1 min.", "r²SCAN single point with band energies, 3 runs (24 atoms, 32 k-points, bands at 56 k-points): 9 to 11 s each on 16 vCPUs (AMD EPYC), summing to 31 s.", "Together these used 89 vCPU-minutes."]}}